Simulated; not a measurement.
{"formula": "Cs3In2Br9", "space_group": "P6_3/mmc", "property": "dielectric response", "method": {"name": "r²SCAN perturbation theory for the field, and r²SCAN+rVV10 finite displacements for the vibrations, at 0 K", "program": "dft", "known_error": "In our tests against measurements, in r²SCAN, electronic permittivities of main-group and closed-shell compounds were typically 4% too high (65 crystals), and static ones under 20 were 4% off (85, mostly measured at room temperature)."}, "notes": ["The indices and the reflectance, at normal incidence, hold well below the gap and above the vibrations, and the polarisability is by Clausius and Mossotti's relation. A single permittivity is a mean over directions, and the single index and the reflectance follow from the mean electronic permittivity. The principal indices are listed lowest first, and the birefringence is their spread.", "Tensors have x along a and y in the plane of a and b, and a Born tensor is that of the atom at its site's listed position, with a row for each direction of the field. An element's sites are numbered in the structure's order.", "The listed frequencies are harmonic, at Γ and transverse, with each degenerate set given once. Stability away from Γ wasn't calculated.", "The remaining notes are on the crystal's structure and ground state.", "The gap of a halide in r²SCAN+rVV10 is typically 25 to 35% too narrow, by our tests."], "caution": "Some of these results are doubtful; see the notes after them.", "structure": {"cell": {"a": 7.658, "c": 19.155}, "sites": [["Cs", "2b", 0, 0, 0.25], ["Cs", "4f", "1/3", "2/3", 0.0768], ["In", "4f", "1/3", "2/3", 0.6528], ["Br", "6h", 0.5073, 0.0146, 0.25], ["Br", "12k", 0.1645, 0.329, 0.5853]], "relaxed_in": "r²SCAN+rVV10", "starting_structure": "a calculated one from the Materials Cloud three-dimensional crystals database, as copied in the data set Massive Atomic Diversity"}, "values": {"static_permittivity": 6.63, "electronic_permittivity": 3.28, "ionic_permittivity": 3.35, "refractive_index": 1.81, "principal_refractive_indices": [1.805, 1.805, 1.823], "birefringence": 0.018, "reflectance_below_the_gap": 0.083, "electronic_polarisability_Å3_per_formula_unit": 50.2, "static_permittivity_tensor": [[6.13, 0, 0], [0, 6.13, 0], [0, 0, 7.61]], "electronic_permittivity_tensor": [[3.26, 0, 0], [0, 3.26, 0], [0, 0, 3.32]], "born_charges_e": [{"site": "Cs1", "mean": 1.31, "tensor": [[1.37, 0, 0], [0, 1.37, 0], [0, 0, 1.18]]}, {"site": "Cs2", "mean": 1.37, "tensor": [[1.36, 0, 0], [0, 1.36, 0], [0, 0, 1.38]]}, {"site": "In", "mean": 2.93, "tensor": [[2.75, 0, 0], [0, 2.75, 0], [0, 0, 3.3]]}, {"site": "Br1", "mean": -1.2, "tensor": [[-0.76, 0, 0], [0, -1.37, 0], [0, 0, -1.47]]}, {"site": "Br2", "mean": -1.05, "tensor": [[-0.81, 0, 0], [0, -1.32, -0.29], [0, -0.26, -1.02]]}], "infrared_active_frequencies_cm-1": [41, 47, 49, 54, 59, 84, 94, 103, 112, 137, 197, 207], "permittivity_that_each_adds": [0.19, 0.09, 0.68, 0.91, 0.1, 0.05, 0.31, 0.26, 0.08, 0.25, 0.11, 0.32], "other_optical_frequencies_cm-1": [19, 19, 28, 34, 35, 42, 43, 45, 45, 45, 46, 46, 49, 49, 50, 51, 53, 56, 59, 69, 70, 76, 78, 80, 83, 87, 102, 102, 105, 107, 111, 111, 112, 153, 159, 159, 197, 201, 202, 211, 213, 215], "highest_polar_longitudinal_frequency_cm-1": 223}, "ground_state": {"method": "r²SCAN+rVV10", "program": "dft", "energy_above_hull_meV_per_atom": 0, "magnetic_order": "none"}, "notes_on_the_results": {"notes": ["Of the 3.35 that the ions add to the mean permittivity, 0.91 comes from the vibration at 54 cm⁻¹ (kinetic energy 74% Cs and 18% Br), 0.68 from that at 49 cm⁻¹ (70% Cs and 21% Br) and 0.32 from that at 207 cm⁻¹ (51% Br and 49% In). The lowest vibration that adds 0.1 or more is at 41 cm⁻¹ (70% Cs and 28% Br), and adds 0.19. The polar vibrations' mean frequency, weighted by what each adds and taken over inverse squares, is 62 cm⁻¹.", "The lowest optical vibration's kinetic energy is 55% Br, 34% Cs and 11% In, and the highest one's 60% Br and 39% In.", "The lowest frequency is too near zero to tell whether the crystal would distort, since for such a vibration a real one under 20 cm⁻¹ can't be told from an imaginary one.", "The structure's symmetry forbids piezoelectricity."]}, "run_times": {"this_property": ["r²SCAN+rVV10 finite-difference Γ-point phonons with their ground state (28 atoms, 32 k-points): 2.6 min on 16 vCPUs (AMD EPYC).", "r²SCAN DFPT permittivity and Born charges with their ground state (28 atoms, 32 k-points, further k-points of its own for the field's response): 46 s on 16 vCPUs (AMD EPYC).", "Together these used 53 vCPU-minutes."]}}